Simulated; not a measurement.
{"formula": "C12H12Br2N2Zn", "space_group": "P-1", "property": "electric field gradients and quadrupole couplings", "method": {"name": "r²SCAN+rVV10", "program": "dft", "known_error": "In our tests on 74 crystals, 83 quadrupole couplings of various elements lay typically 10% from the measured ones, and within 25% four times in five, though small ones can be far off."}, "notes": ["The gradients are for atoms at rest. Vzz is the tensor's principal value of largest size. A coupling is the size of eQVzz/h, for the isotope's tabulated quadrupole moment Q (Stone, IAEA, INDC(NDS)-0833, 2021). A site's number counts its element's sites in the structure's order.", "Our tests had no ²H, and no ¹⁴N in a molecule. Where water or a CH₃, NH₃ or NH₄ group turns, a measured coupling is an average, and can be far smaller.", "The remaining notes are on the crystal's structure and ground state.", "The gap in r²SCAN+rVV10 is typically 20 to 30% too narrow, by our tests."], "caution": "Some of these results are doubtful; see the notes after them.", "values": {"sites": {"N1": {"Vzz_1e21_V_per_m2": -5.73, "asymmetry": 0.06, "isotope": "14N", "quadrupole_coupling_size_MHz": 2.83, "highest_NQR_line_MHz": 2.16}, "N2": {"Vzz_1e21_V_per_m2": -5.64, "asymmetry": 0.02, "isotope": "14N", "quadrupole_coupling_size_MHz": 2.79, "highest_NQR_line_MHz": 2.1}, "H1": {"Vzz_1e21_V_per_m2": 2.77, "asymmetry": 0.08, "isotope": "2H", "quadrupole_coupling_size_MHz": 0.191, "highest_NQR_line_MHz": 0.147}, "H2": {"Vzz_1e21_V_per_m2": 2.8, "asymmetry": 0.09, "isotope": "2H", "quadrupole_coupling_size_MHz": 0.193, "highest_NQR_line_MHz": 0.149}, "H3": {"Vzz_1e21_V_per_m2": 2.83, "asymmetry": 0.06, "isotope": "2H", "quadrupole_coupling_size_MHz": 0.195, "highest_NQR_line_MHz": 0.15}, "H4": {"Vzz_1e21_V_per_m2": 2.7, "asymmetry": 0.03, "isotope": "2H", "quadrupole_coupling_size_MHz": 0.187, "highest_NQR_line_MHz": 0.141}, "H5": {"Vzz_1e21_V_per_m2": 2.77, "asymmetry": 0.06, "isotope": "2H", "quadrupole_coupling_size_MHz": 0.192, "highest_NQR_line_MHz": 0.147}, "H6": {"Vzz_1e21_V_per_m2": 2.7, "asymmetry": 0.07, "isotope": "2H", "quadrupole_coupling_size_MHz": 0.187, "highest_NQR_line_MHz": 0.143}, "H7": {"Vzz_1e21_V_per_m2": 2.68, "asymmetry": 0.04, "isotope": "2H", "quadrupole_coupling_size_MHz": 0.185, "highest_NQR_line_MHz": 0.141}, "H8": {"Vzz_1e21_V_per_m2": 2.75, "asymmetry": 0.07, "isotope": "2H", "quadrupole_coupling_size_MHz": 0.19, "highest_NQR_line_MHz": 0.146}, "H9": {"Vzz_1e21_V_per_m2": 2.91, "asymmetry": 0.07, "isotope": "2H", "quadrupole_coupling_size_MHz": 0.201, "highest_NQR_line_MHz": 0.154}, "H10": {"Vzz_1e21_V_per_m2": 2.68, "asymmetry": 0.04, "isotope": "2H", "quadrupole_coupling_size_MHz": 0.185, "highest_NQR_line_MHz": 0.141}, "H11": {"Vzz_1e21_V_per_m2": 2.75, "asymmetry": 0.08, "isotope": "2H", "quadrupole_coupling_size_MHz": 0.19, "highest_NQR_line_MHz": 0.146}, "H12": {"Vzz_1e21_V_per_m2": 2.59, "asymmetry": 0.03, "isotope": "2H", "quadrupole_coupling_size_MHz": 0.179, "highest_NQR_line_MHz": 0.136}, "Zn": {"Vzz_1e21_V_per_m2": -2.58, "asymmetry": 0.76, "isotope": "67Zn", "quadrupole_coupling_size_MHz": 7.61, "highest_NQR_line_MHz": 2.1}, "C1": {"Vzz_1e21_V_per_m2": 3.09, "asymmetry": 0.79}, "C2": {"Vzz_1e21_V_per_m2": 4.04, "asymmetry": 0.15}, "C3": {"Vzz_1e21_V_per_m2": 2.87, "asymmetry": 0.03}, "C4": {"Vzz_1e21_V_per_m2": 3.17, "asymmetry": 0.84}, "C5": {"Vzz_1e21_V_per_m2": 2.83, "asymmetry": 0.07}, "C6": {"Vzz_1e21_V_per_m2": -1.05, "asymmetry": 0.85}, "C7": {"Vzz_1e21_V_per_m2": 3.3, "asymmetry": 0.91}, "C8": {"Vzz_1e21_V_per_m2": 2.61, "asymmetry": 0.07}, "C9": {"Vzz_1e21_V_per_m2": 2.82, "asymmetry": 0.03}, "C10": {"Vzz_1e21_V_per_m2": 4.03, "asymmetry": 0.18}, "C11": {"Vzz_1e21_V_per_m2": 2.99, "asymmetry": 0.89}, "C12": {"Vzz_1e21_V_per_m2": 0.67, "asymmetry": 0.87}, "Br1": {"Vzz_1e21_V_per_m2": 23.8, "asymmetry": 0.09, "Vzz_axis": "towards a neighbouring Zn", "isotope": "79Br", "quadrupole_coupling_size_MHz": 177, "highest_NQR_line_MHz": 88.8}, "Br2": {"Vzz_1e21_V_per_m2": 21.7, "asymmetry": 0.11, "Vzz_axis": "towards a neighbouring Zn", "isotope": "79Br", "quadrupole_coupling_size_MHz": 162, "highest_NQR_line_MHz": 81.2}}}, "structure": {"cell": {"a": 5.506, "b": 8.812, "c": 13.839, "alpha": 89.63, "beta": 97.52, "gamma": 94.5}, "sites": [["N", "2i", 0.1389, 0.3176, 0.1668], ["N", "2i", 0.2352, 0.6161, 0.3183], ["H", "2i", -0.0036, 0.461, 0.3784], ["H", "2i", -0.0004, 0.79, 0.7172], ["H", "2i", 0.0643, 0.7341, 0.0705], ["H", "2i", 0.1406, 0.9425, 0.5937], ["H", "2i", 0.2089, 0.3442, 0.5414], ["H", "2i", 0.251, 0.4148, 0.0421], ["H", "2i", 0.2607, 0.079, 0.5155], ["H", "2i", 0.2761, 0.9961, 0.3421], ["H", "2i", 0.3242, 0.9475, 0.8183], ["H", "2i", 0.3183, 0.0049, 0.0747], ["H", "2i", 0.4576, 0.7853, 0.2638], ["H", "2i", 0.5183, 0.8614, 0.068], ["Zn", "2i", 0.3924, 0.4498, 0.2549], ["C", "2i", 0.0199, 0.7818, 0.796], ["C", "2i", 0.0161, 0.8432, 0.4069], ["C", "2i", 0.0611, 0.3098, 0.5836], ["C", "2i", 0.053, 0.5808, 0.3717], ["C", "2i", 0.0566, 0.7511, 0.9925], ["C", "2i", 0.0921, 0.034, 0.5427], ["C", "2i", 0.1195, 0.3329, 0.0695], ["C", "2i", 0.2015, 0.8699, 0.8536], ["C", "2i", 0.2061, 0.8788, 0.3508], ["C", "2i", 0.2231, 0.8557, 0.9547], ["C", "2i", 0.3096, 0.7633, 0.3079], ["C", "2i", 0.4141, 0.9444, 0.0238], ["Br", "2i", 0.3413, 0.4258, 0.8462], ["Br", "2i", 0.4722, 0.7116, 0.614]], "relaxed_in": "r²SCAN+rVV10", "starting_structure": "a measured one from the Crystallography Open Database"}, "ground_state": {"method": "r²SCAN+rVV10", "program": "dft", "energy_above_hull_meV_per_atom": 161, "magnetic_order": "none"}, "notes_on_the_results": {"notes": ["By Löwdin's projections, Br1's p orbital along the axis of Vzz holds 1.78 electrons, and the two across it 1.95 each on average; Br2's p orbital along the axis of Vzz holds 1.79 electrons, and the two across it 1.95 each on average. These counts move charge from anions to cations, so they compare only between sites with like neighbours, and to about 0.03 electron. In our tests an imbalance of under 0.2 electron followed the gradient poorly.", "Where the asymmetry is near 1, Vzz's sign and axis say little."]}, "run_times": {"this_property": ["r²SCAN+rVV10 single point with electric field gradients (58 atoms, 60 k-points): 23 s on 16 vCPUs (AMD EPYC).", "r²SCAN+rVV10 single point (58 atoms, 60 k-points): 41 s on 16 vCPUs (AMD EPYC).", "Together these used 17 vCPU-minutes."]}}